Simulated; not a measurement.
{"formula": "MgHfNi2", "space_group": "Fm-3m", "property": "orbital make-up of the electronic states", "method": {"name": "r²SCAN, with Löwdin's projections of the states", "program": "our DFT code", "known_error": "In our tests on 61 crystals, our DFT code and VASP agreed within 0.05 eV on a centre and 1 point on a share nine times in ten, but another choice of orbitals often changes a share by 10 to 60% of itself, and typically moves a centre by 0.1 eV, or by 0.3 for an early metal's d and 0.7 for a metal's p."}, "notes": ["Our DFT code projects the states on free atoms' orbitals, made orthogonal by Löwdin's method, and our own script averages over energy, so counts and shares are approximate.", "A shell's centre is the mean energy of the middle 80% of its filled states, over all its element's atoms, and its marks are the means around their 10% and 90% points. Its count includes its share of the bonds, so a formally empty shell has one too.", "Energies are from the Fermi level, and states are counted down to −12 eV, or −17 for Hf 5d. A shell may have gaps between its marks, so its centre is a mean and needn't be a level. Weight in a distant band can pull a mark far out, and the centre too.", "Densities of states are of both spins, and are converged to about 5%, except beside narrow peaks and in dips. Those at the Fermi level are averaged over about 0.1 eV, so beside a steep edge they take in its tail.", "The rest of the states lies in shells that aren't named, such as most elements' outer s, or in no orbital, as between the atoms. Most metals' empty p shells aren't projected on, so their neighbours' counts and shares take in part of that weight.", "These states are calculated without spin–orbit coupling, which would split Hf 5d."], "values": {"filled_shells": {"Hf 5d": {"electrons_per_atom": 3.4, "centre_eV": -2.58, "lower_mark_eV": -4.3, "upper_mark_eV": -0.5}, "Ni 3d": {"electrons_per_atom": 8.9, "centre_eV": -2.11, "lower_mark_eV": -3.1, "upper_mark_eV": -1.1}}, "states_at_the_fermi_level_per_eV_per_atom": 0.63, "mean_states_per_eV_per_atom_in_ranges_from_the_fermi_level": {"−1.5 to 0 eV": 0.7, "−0.3 to 0 eV": 0.66, "0 to 0.3 eV": 0.61, "0 to 1.5 eV": 0.47}, "shares_at_the_fermi_level_percent": {"Ni 3d": 43, "Hf 5d": 31, "the rest": 26}, "states_at_the_fermi_level_per_eV_per_atom_of_its_element": {"Hf 5d": 0.78, "Ni 3d": 0.55}}, "structure": {"cell": {"a": 6.165}, "sites": [["Mg", "4a", 0, 0, 0], ["Hf", "4b", 0.5, 0.5, 0.5], ["Ni", "8c", 0.25, 0.25, 0.25]], "relaxed_in": "r²SCAN", "starting_structure": "a calculated one from the Alexandria database"}, "ground_state": {"method": "r²SCAN", "program": "our DFT code", "energy_above_hull_meV_per_atom": 51, "magnetic_order": "none"}, "notes_on_the_results": {"notes": ["Within 1.5 eV of the Fermi level the density of states, per eV and atom and averaged over about 0.1 eV, is highest (1.77) at the lower end of that range. Within 1.5 eV of the Fermi level it is lowest (0.24) at −0.80 eV."]}, "run_times": {"this_property": ["Our DFT code, r²SCAN single point with density of states (4 atoms, 10×10×10 k-mesh, 18×18×18 k-mesh for the density of states): 13 s on 4 vCPUs (AMD EPYC)."]}}